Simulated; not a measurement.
{"formula": "Na3BiO(OH)4·2H2O", "space_group": "P-1", "property": "refractive index and optical absorption", "method": {"name": "r²SCAN+rVV10 by independent particles, moved to HSE06's gap, without excitons, local fields, phonons or spin–orbit coupling", "program": "dft", "known_error": "In our tests on 54 crystals with direct gaps over 1.2 eV, it missed the refractive index measured below the gap by 3% on average, while Abbe numbers were about a quarter too high, and absorption near the edge was often only half the measured."}, "notes": ["Local fields would lower the index and the absorption most for light polarised perpendicular to its layers. In our tests on four layered semiconductors, that index less the one within the layers was 0.2 to 0.6 too high, so a large birefringence may be half the real one, and a small one many times too small or of the wrong sign. If p, d or f levels of Bi form a band edge, spin–orbit coupling mixes them, which can brighten a weak or forbidden transition, though not one that parity forbids, and can shrink the spread between polarisations.", "The onsets share the error of HSE06's gap. In our tests on 56 compounds of Tl, Pb or Bi, HSE06 without spin–orbit coupling missed the measured gap by 0.5 eV on average, and was usually too wide.", "Coordinates of k are in the reciprocal axes of the conventional cell.", "The remaining notes are on the crystal's structure and ground state.", "Without spin–orbit coupling, a wide gap in r²SCAN+rVV10 of an oxide of Bi is typically within about 10% of the measured edge of absorption.", "With spin–orbit coupling a gap in r²SCAN+rVV10 is usually too narrow, so it needn't be nearer the real one than the gap without."], "caution": "Some of these results are doubtful; see the notes after them.", "values": {"refractive_index_at_long_wavelengths": 1.69, "electronic_permittivity": 2.84, "refractive_index_at_589_nm": 1.71, "refractive_index_at_589_nm_by_polarisation": {"at 22° from c": 1.68, "at 30° from a": 1.72, "at 20° from b": 1.74}, "birefringence_at_long_wavelengths": 0.053, "birefringence_at_589_nm": 0.061, "abbe_number": 35, "onset_of_direct_absorption_at_1_per_μm_eV": 5.49, "onset_above_band_gap_eV": 0.08, "onset_of_direct_absorption_at_10_per_μm_eV": 5.64, "direct_absorption_at_589_nm_per_μm": 0, "efficiency_of_an_ideal_solar_cell_0.5_μm_thick_by_direct_absorption_percent": 0.0}, "structure": {"cell": {"a": 6.748, "b": 7.412, "c": 8.024, "alpha": 89.28, "beta": 92.54, "gamma": 64.21}, "sites": [["Na", "2i", 0.0502, 0.1243, 0.3705], ["Na", "2i", 0.2069, 0.3846, 0.633], ["Na", "2i", 0.3075, 0.6384, 0.3584], ["Bi", "2i", 0.4643, 0.8891, 0.6796], ["O", "2i", 0.0886, 0.1228, 0.6565], ["O", "2i", 0.1297, 0.1111, 0.084], ["O", "2i", 0.1808, 0.3794, 0.3502], ["O", "2i", 0.255, 0.701, 0.0655], ["O", "2i", 0.2569, 0.3805, 0.924], ["O", "2i", 0.3305, 0.6419, 0.6597], ["O", "2i", 0.431, 0.8774, 0.4218], ["H", "2i", 0.027, 0.8236, 0.9642], ["H", "2i", 0.0491, 0.1481, 0.7712], ["H", "2i", 0.1273, 0.4127, 0.2351], ["H", "2i", 0.1825, 0.9645, 0.0751], ["H", "2i", 0.2482, 0.496, 0.9931], ["H", "2i", 0.2218, 0.2873, 0.9894], ["H", "2i", 0.3224, 0.618, 0.7776], ["H", "2i", 0.404, 0.6838, 0.0514]], "relaxed_in": "r²SCAN+rVV10", "starting_structure": "a calculated one from the Materials Project"}, "ground_state": {"method": "r²SCAN+rVV10", "program": "dft", "energy_above_hull_meV_per_atom": 0, "magnetic_order": "none"}, "notes_on_the_results": {"notes": ["Every transition is moved up by 0.84 eV, which makes the least direct gap 5.48 eV, as in HSE06. The band gap in HSE06 is 5.41 eV, and without phonons nothing is absorbed between the two.", "The transition across r²SCAN+rVV10's least direct gap, at a point near k = (0.06, 0.43, 0.26), is weak: its Kane energy 2|p|²/m is 0.39 eV, as a mean over polarisations. The first transition at that point whose mean Kane energy is 1 eV or more lies 0.61 eV higher.", "Some polarisation reaches 1 per μm at 5.48 eV, and at 5.60 eV all of them do, a spread of 0.12 eV. The first polarisation lies at 39° from b and the last at 19° from a, 78° apart.", "Up to 12 eV, the mean ε₂, smoothed by 0.1 eV, has peaks of 4.0 at 6.6 eV and 3.0 at 7.5 eV.", "Spin–orbit coupling, which is left out, narrows the least direct gap by 0.34 eV, and may move the onsets by as much."]}, "run_times": {"this_property": ["HSE06 single point with band energies (38 atoms, 18 k-points, bands at 8 k-points): 38 s on 16 vCPUs (AMD EPYC).", "r²SCAN+rVV10 single point with independent-particle optics, 2 runs (38 atoms, 48 k-points): 23 s (1 k-point for the optics, 61 empty bands) and 4.0 min (90 empty bands, k·p interpolation between the k-points) on 16 vCPUs (AMD EPYC).", "Together these used 80 vCPU-minutes."]}}